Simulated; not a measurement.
{"formula": "BiCoSe2", "space_group": "R-3m", "property": "orbital make-up of the electronic states", "method": {"name": "r²SCAN, with Löwdin's projections of the states", "program": "our DFT code", "known_error": "In our tests on 61 crystals, our DFT code and VASP agreed within 0.05 eV on a centre and 1 point on a share nine times in ten, but another choice of orbitals often changes a share by 10 to 60% of itself, and typically moves a centre by 0.1 eV, or by 0.3 for an early metal's d and 0.7 for a metal's p."}, "notes": ["Our DFT code projects the states on free atoms' orbitals, made orthogonal by Löwdin's method, and our own script averages over energy, so counts and shares are approximate.", "A shell's centre is the mean energy of the middle 80% of its filled states, over all its element's atoms, and its marks are the means around their 10% and 90% points. Its count includes its share of the bonds, so a formally empty shell has one too.", "Energies are from the Fermi level, and states are counted down to −12 eV, or −17 for Bi 6s, Bi 6p and Se 4p. A shell may have gaps between its marks, so its centre is a mean and needn't be a level. Weight in a distant band can pull a mark far out, and the centre too.", "Densities of states are of both spins, and are converged to about 5%, except beside narrow peaks and in dips. Those at the Fermi level are averaged over about 0.1 eV, so beside a steep edge they take in its tail.", "The rest of the states lies in shells that aren't named, such as most elements' outer s, or in no orbital, as between the atoms. Most metals' empty p shells aren't projected on, so their neighbours' counts and shares take in part of that weight.", "These states are calculated without spin–orbit coupling, which would split Bi 6p and Se 4p.", "The remaining notes are on the crystal's structure and ground state.", "r²SCAN puts the magnetic metals Cr, Fe and Co too low in energy beside many of their compounds, so this crystal's energy above the hull may be too high."], "structure": {"cell": {"a": 3.537, "c": 24.978}, "sites": [["Bi", "3a", 0, 0, 0], ["Co", "3b", 0, 0, 0.5], ["Se", "6c", 0, 0, 0.1181]], "relaxed_in": "r²SCAN", "starting_structure": "a calculated one from the Alexandria database"}, "values": {"filled_shells": {"Bi 6s": {"electrons_per_atom": 1.9, "centre_eV": -10.94, "lower_mark_eV": -12.8, "upper_mark_eV": -6.7}, "Bi 6p": {"electrons_per_atom": 2.8, "centre_eV": -2.91, "lower_mark_eV": null, "upper_mark_eV": -0.7}, "Co 3d": {"electrons_per_atom": 7.7, "centre_eV": -1.86, "lower_mark_eV": -4.0, "upper_mark_eV": -0.8}, "Se 4p": {"electrons_per_atom": 4.4, "centre_eV": -3.64, "lower_mark_eV": -5.8, "upper_mark_eV": -0.9}}, "states_at_the_fermi_level_per_eV_per_atom": 0.16, "mean_states_per_eV_per_atom_in_ranges_from_the_fermi_level": {"−1.5 to 0 eV": 1.03, "−0.3 to 0 eV": 0.35, "0 to 0.3 eV": 0.16, "0 to 1.5 eV": 0.5}, "shares_at_the_fermi_level_percent": {"Bi 6p": 62, "Se 4p": 19, "Co 3d": 11, "Bi 6s": 5, "the rest": 4}, "states_at_the_fermi_level_per_eV_per_atom_of_its_element": {"Bi 6s": 0.029, "Bi 6p": 0.39, "Co 3d": 0.07, "Se 4p": 0.061}}, "ground_state": {"method": "r²SCAN", "program": "our DFT code", "energy_above_hull_meV_per_atom": 69, "magnetic_order": "none"}, "notes_on_the_results": {"notes": ["Part of Bi 6p lies far down, among the s bands, which pull its lower mark down to −7.8 eV, so that isn't given as a value.", "Within 1.5 eV of the Fermi level the density of states, per eV and atom and averaged over about 0.1 eV, is highest (2.06) at −1.30 eV. It stays above half of that from −1.58 to −0.83 eV, which reaches beyond those 1.5 eV. Within 1.5 eV of the Fermi level it is lowest (0.15) at +0.10 eV.", "The remaining notes are on the crystal's structure and ground state.", "Spin–orbit coupling takes the ground state's density of states at the Fermi level from 0.16 to 0.26 per eV per atom."]}, "run_times": {"this_property": ["Our DFT code, r²SCAN single point with density of states (4 atoms, 12×12×12 k-mesh, 22×22×22 k-mesh for the density of states): 19 s on 16 vCPUs (AMD EPYC)."]}}